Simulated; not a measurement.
{"formula": "LaAuIn4", "space_group": "Cmcm", "property": "optical response and colour of a metal", "method": {"name": "r²SCAN", "program": "dft", "known_error": "In our tests on 21 metals, its reflectance near 633 nm missed the measured one by 4 percentage points in the median, but by 19 to 28 in copper, TiN and AuAl₂, and in an earlier test by 38 in VN."}, "notes": ["The spectrum is that of independent particles, without local fields or spin–orbit coupling. The free electrons' damping isn't calculated, but taken as 0.1 eV. The transitions between bands are smeared by 0.1 eV, and their lifetimes, which would smooth peaks and dips, are left out.", "A reflectance is a flat surface's at normal incidence, and the colour is that of its mirror reflection in daylight. They and ε are means over polarisations. The film is free-standing and has that mean ε, and the sunlight is AM1.5G. The sphere is far smaller than the wavelength, and a value for a range is a mean over photon energy.", "r²SCAN misplaces the f levels of La, so the transitions from or to them are unreliable.", "The lowest plasmon is taken as the first energy at which ε₁ rises through zero with an ε₂ under 2, or under 5 if that zero is sharp. The strongest peak of energy loss can lie far higher. Over 8 eV ε₁ often grazes zero, so the plasmon can be many eV wide, and another zero could have counted. Its energy hasn't been tested against measurement."], "values": {"unscreened_plasma_energy_of_free_electrons_eV": 4.25, "least_unscreened_plasma_energy_over_polarisations_eV": 3.8, "polarisation_of_plasmon_and_onset": "along c", "lowest_plasmon_eV": 11.24, "interband_onset_eV": null, "reflectance_percent": {"450 nm": 63, "550 nm": 63, "633 nm": 64, "650 nm": 64}, "permittivity_at_633_nm": {"ε1": -8.6, "ε2": 24}, "interband_ε2": {"0.5 eV": 111, "0.75 eV": 74, "1 eV": 49, "1.25 eV": 35, "1.5 eV": 30, "2 eV": 24, "3 eV": 14, "5 eV": 4.8}, "plasmonic_quality_−ε1/ε2_at_633_nm": 0.35, "colour_CIELAB": {"L*": 83, "a*": 1, "b*": 0, "C*": 1}, "sunlight_absorbed_by_an_opaque_piece_percent": 32, "daylight_through_a_10_nm_film_percent": 19, "width_of_hyperbolic_range_eV": 0.0, "absorption_of_a_small_sphere_in_water_um2_per_um3": {"400 to 700 nm": 13, "700 to 1350 nm": 4.0}, "mean_interband_ε2_from_800_to_2500_nm": 55}, "structure": {"cell": {"a": 4.58, "b": 17.417, "c": 7.552}, "sites": [["La", "4c", 0, 0.3845, 0.25], ["Au", "4c", 0, 0.7264, 0.25], ["In", "4a", 0, 0, 0], ["In", "4c", 0, 0.5682, 0.25], ["In", "8f", 0, 0.18, 0.0474]], "relaxed_in": "r²SCAN", "starting_structure": "a calculated one from the Alexandria database"}, "ground_state": {"method": "r²SCAN", "program": "dft", "energy_above_hull_meV_per_atom": 18, "magnetic_order": "none"}, "notes_on_the_results": {"notes": ["The free electrons' plasma energy is 4.25 eV (4.4 along a, 3.8 along b and 4.5 along c). The plasmon is given for light polarised along c, where the crystal conducts best. With the transitions between bands, the lowest plasmon lies at 11.24 eV, where that polarisation's ε₁ rises through zero and ε₂, with the free electrons' part, is 0.61.", "For light polarised along c, the ε₂ of the transitions between bands is already over 1 at 0.3 eV, the lowest energy that is looked at, so no onset is given. A clear window, in which it stays under 1 just above the plasmon, is looked for only where the plasmon lies under 5 eV.", "At 633 nm, depending on the polarisation, it reflects 61% along a, 68% along b and 64% along c, a contrast of 8 points by the unrounded values.", "The absorption of a small sphere of it in water has no strong, clear peak between 0.5 and 5 eV, but rises to 98 μm² per μm³ by 5 eV. The sphere's plasmon needs ε₁ near −3.5 and a small ε₂.", "The remaining notes are on the crystal's structure and ground state.", "The crystal's relaxation began in space group P2_1/m with 12 atoms in the primitive cell, and ended within 0.03 Å of the higher symmetry of space group Cmcm."]}, "run_times": {"this_property": ["r²SCAN single point with independent-particle optics (12 atoms, 192 k-points, 96-point k-mesh for the optics, 192 bands, k·p interpolation between the k-points): 69 s on 16 vCPUs (AMD EPYC)."]}}